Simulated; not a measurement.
{"formula": "TiBe3", "space_group": "R-3m", "property": "relaxed structure and formation energy", "method": {"name": "r²SCAN", "program": "dft", "known_error": "On alloys and other crystals with few anions or none in our tests, it missed measured formation enthalpies by 0.05 eV per atom and volumes by 1.5% on average. Its competing phases and elements may have used one too. Put on one zero, their energies agreed within 0.13 meV per atom in nine of ten, but about one magnetic run in fifty ended in another state."}, "notes": ["A learned potential took the relaxation's first steps, and DFT finished it. No distortion of lower symmetry was looked for, except any that an order of spins or orbitals brings, so the crystal may be unstable against one.", "The hull is built from a list of measured and predicted phases of these elements, in the same method. Most of those were relaxed by a learned potential and then loosely by DFT, which in a few left the potential's cell as it was.", "In our tests the cohesive energies of 22 transition metals missed by 0.4 eV per atom on average, and a compound carries its elements' errors in proportion.", "The states at the Fermi level are averaged over about 0.1 eV.", "A label such as Ti1 counts that element's sites, in the structure's order.", "The formation energy is relative to ω-Ti (lower in r²SCAN than its usual form) and hcp Be.", "r²SCAN can give a metal moments that are too large, or that the real one lacks, and can choose the wrong order."], "structure": {"cell": {"a": 4.481, "c": 21.153}, "sites": [["Ti", "3a", 0, 0, 0], ["Ti", "6c", 0, 0, 0.1422], ["Be", "3b", 0, 0, 0.5], ["Be", "6c", 0, 0, 0.3339], ["Be", "18h", 0.1656, 0.8344, 0.2521]], "relaxed_in": "r²SCAN", "before_relaxation": {"source": "a calculated one from the Materials Project", "space_group": "R-3m", "cell": {"a": 4.487, "c": 21.177}, "sites": [["Ti", "3a", 0, 0, 0], ["Ti", "6c", 0, 0, 0.1423], ["Be", "3b", 0, 0, 0.5], ["Be", "6c", 0, 0, 0.3338], ["Be", "18h", 0.1657, 0.8343, 0.2522]]}}, "values": {"formation_energy_eV_per_atom": -0.238, "energy_above_hull_meV_per_atom": 0, "cohesive_energy_eV_per_atom": 4.26, "band_gap_eV": 0.0, "states_at_fermi_level_per_eV_per_atom": 0.32, "unenhanced_sommerfeld_coefficient_mJ_per_K2_per_mol_of_atoms": 0.77, "density_g_per_cm3": 3.04, "volume_Å3_per_atom": 10.22, "magnetic_order": "ferromagnetic", "kind_of_order_is_decided_in_this_method": true, "net_moment_μB_per_formula_unit": 0.93, "dimensions_of_bonding": 3, "is_polar": false, "nearest_neighbours_Å": {"Be–Be": 2.15, "Ti–Be": 2.59}, "neighbours": {"Ti1": "18 Be (6 at 2.59 and 12 at 2.82 Å) and 2 Ti at 3.01 Å", "Ti2": "12 Be (6 at 2.59, 3 at 2.64 and 3 at 2.66 Å) and 4 Ti (3 at 2.79 and 1 at 3.01 Å)", "Be1": "6 Be at 2.23 Å and 6 Ti at 2.64 Å [icosahedron]", "Be2": "9 Be (6 at 2.15 and 3 at 2.59 Å) and 3 Ti at 2.59 Å", "Be3": "7 Be (2 at 2.15, 3 at 2.23 and 2 at 2.25 Å) and 5 Ti (2 at 2.59, 1 at 2.66 and 2 at 2.82 Å) [icosahedron]"}, "lowest_mixture_of_other_formulas": [{"formula": "TiBe2", "space_group": "Fd-3m", "share_of_atoms": 0.635, "formation_energy_eV_per_atom": -0.251, "structure_is_from": "the Materials Project"}, {"formula": "Ti2Be17", "space_group": "R-3m", "share_of_atoms": 0.365, "formation_energy_eV_per_atom": -0.211, "structure_is_from": "the Materials Project"}], "energy_above_that_mixture_meV_per_atom": -2}, "measured": ["Measured: density 3.008 g/cm³ (X-ray density)."], "notes_on_the_results": {"notes": ["Learned potentials relaxed some other structures of this formula and put them higher, and DFT didn't calculate them. The nearest is in space group P6_3/mmc, and is estimated to lie about 95 meV per atom higher.", "The relaxed crystal is itself among the listed phases, one from the Materials Project, and the Materials Project or the COD lists a sample in its space group."]}, "run_times": {"relaxation_and_ground_state": ["r²SCAN single point, 3 runs (12 atoms): from 5 s (256 k-points, light settings) to 9 s (256 k-points, spin-polarised, light settings) on 4 vCPUs (AMD EPYC), summing to 21 s.", "r²SCAN single point, 8 runs (spin-polarised): from 5 s (24 atoms, 128 k-points, light settings) to 26 s (24 atoms, 432 k-points) on 16 vCPUs (AMD EPYC), summing to 81 s.", "r²SCAN relaxation, 2 runs (spin-polarised, 5 steps): 12 s (12 atoms, 338 k-points) and 12 s (24 atoms, 169 k-points) on 16 vCPUs (AMD EPYC).", "r²SCAN single point, 2 runs (12 atoms, 256 k-points, spin-polarised, light settings): 13 to 21 s each on 4 vCPUs (AMD EPYC).", "r²SCAN single point (24 atoms, 128 k-points, spin-polarised, light settings): 14 s on 16 vCPUs (AMD EPYC).", "r²SCAN single point with band energies (12 atoms, 864 k-points, bands at 213 k-points, spin-polarised): 12 s on 16 vCPUs (AMD EPYC).", "Together these used 39 vCPU-minutes."]}}